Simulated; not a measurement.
{"formula": "KCuRuF6", "space_group": "C2", "property": "electric field gradients and quadrupole couplings", "method": {"name": "r²SCAN", "program": "dft", "known_error": "In our tests on 74 crystals, none a known magnet or with a U, 83 quadrupole couplings lay typically 10% from the measured ones, but small ones can be far off, and in four salts with nearly degenerate d orbitals Fe's Mössbauer splittings were mostly 1.6 to 3 times too large."}, "notes": ["The gradients are for atoms at rest. Vzz is the tensor's principal value of largest size. A coupling is the size of eQVzz/h, for the isotope's tabulated quadrupole moment Q (Stone, IAEA, INDC(NDS)-0833, 2021). A site's number counts its element's sites in the structure's order.", "The gradients are those of the magnetic state, whose order, uneven filling of the orbitals or slight distortion can give a site a gradient or an asymmetry that the structure's symmetry forbids. Where it makes a site's atoms differ, the largest is given. An NQR line leaves out the hyperfine field of that order, which would split it.", "The remaining notes are on the crystal's structure and ground state.", "r²SCAN can choose the wrong magnetic order, or give one to a crystal that really has none."], "caution": "Some of these results are doubtful; see the notes after them.", "structure": {"cell": {"a": 5.593, "b": 8.99, "c": 5.693, "beta": 92.37}, "sites": [["K", "2a", 0, 0, 0], ["Cu", "2b", 0, 0.6849, 0.5], ["Ru", "2b", 0, 0.3458, 0.5], ["F", "4c", 0.1344, 0.5169, 0.6899], ["F", "4c", 0.1537, 0.2016, 0.7088], ["F", "4c", 0.1891, 0.8354, 0.6684]], "relaxed_in": "r²SCAN", "starting_structure": "a calculated one from the Alexandria database"}, "values": {"sites": {"K": {"Vzz_1e21_V_per_m2": -1.82, "asymmetry": 0.05, "isotope": "39K", "quadrupole_coupling_size_MHz": 2.65, "highest_NQR_line_MHz": 1.33}, "Cu": {"Vzz_1e21_V_per_m2": -17.2, "asymmetry": 0.08, "Vzz_axis": "at 84° to its shortest bond (to F)", "isotope": "63Cu", "quadrupole_coupling_size_MHz": 91.4, "highest_NQR_line_MHz": 45.7}, "Ru": {"Vzz_1e21_V_per_m2": -19.3, "asymmetry": 0.1, "isotope": "101Ru", "quadrupole_coupling_size_MHz": 214, "highest_NQR_line_MHz": 64.2}, "F1": {"Vzz_1e21_V_per_m2": -10.8, "asymmetry": 0.7}, "F2": {"Vzz_1e21_V_per_m2": 11.9, "asymmetry": 0.13}, "F3": {"Vzz_1e21_V_per_m2": -11.0, "asymmetry": 0.88}}}, "ground_state": {"method": "r²SCAN", "program": "dft", "energy_above_hull_meV_per_atom": 52, "magnetic_order": "ferromagnetic", "kind_of_order_is_decided_in_this_method": false}, "notes_on_the_results": {"notes": ["By Löwdin's projections, Cu's d orbitals hold 9.32 electrons, and dxy + dx²−y² − (dxz + dyz)/2 − dz² is −0.61, with z along the axis of Vzz. These counts move charge from anions to cations, so they compare only between sites with like neighbours, and to about 0.03 electron. A positive imbalance makes Vzz more positive, but uneven p orbitals, which aren't counted, often outweigh it.", "Where the asymmetry is near 1, Vzz's sign and axis say little.", "The remaining notes are on the crystal's structure and ground state.", "The crystal's relaxation began in space group P312 with 9 atoms in the primitive cell, and didn't keep that symmetry.", "The magnetic order is undecided, since the lowest states are too close to rank with confidence.", "Without a U, the gap in r²SCAN of a compound with moments on an open d shell can be several times too narrow.", "The ground state leaves out spin–orbit coupling, which is strong on Ru, and can change or remove the moments, and with them the order and any gap."]}, "run_times": {"this_property": ["r²SCAN single point with electric field gradients (9 atoms, 288 k-points, spin-polarised): 29 s on 16 vCPUs (Intel Xeon).", "r²SCAN single point (9 atoms, 288 k-points, spin-polarised): 27 s on 16 vCPUs (Intel Xeon).", "Together these used 15 vCPU-minutes."]}}